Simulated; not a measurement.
{"subject": "A step of wet etching: the Ge–Si bond of Ge(OH)₃–SiH₃, attacked in water by HF, with 3 further water molecules", "context": "The cluster is a free molecule that stands for one site of SiGe, with no lattice to hold it. The etchant is met in dilute HF. Clusters and etchants are crossed systematically, so this needn't be a workable etch, and one step's rate isn't a film's etch rate.", "cluster_smiles": "[OH][Ge:1]([OH])([OH])[SiH3:2]", "etchant_smiles": "[FH:3]", "numbered_atoms": "1 is the centre, 2 leaves it, and 3 or an atom like it attacks. Protons on N, O, S and halogens are free to move, so the names are of the starting forms.", "total_charge": 0, "method": {"search": "A learned potential (OrbMol-v2), with a correction for the solvent that we fitted to DFT, searched at random for the complexes, intermediates and saddles, with protons passing directly or by way of the other molecules. It kept only paths on which the named etchant breaks the named bond, though a water may bind the centre too, and which leave the cluster's other bonds whole. So an attack by another of the molecules, on another bond or on a capping group may be faster. Most of that search ran on a quicker network that we taught to copy the potential, which then refined the lowest. All structures are closed shells, so no path by way of radicals, or of the solid's own electrons and holes, was searched.", "structures_and_vibrations": "B3LYP-D4 in PySCF, in a C-PCM continuum of water with SMD's radii (but at least 2 Å for metals), then converged the lowest candidates, followed each saddle downhill to both its ends by relaxations in short steps, and gave the vibrations, by differences of its forces. Its basis is def2-SVP on H to F, and def2-TZVP on heavier atoms without the main groups' f functions, with diffuse functions on N, chalcogens and halogens. Every structure, vibration and energy here is from DFT or beyond. ", "energies": "Final energies are single points by PySCF, in the def2-TZVPD basis with density fitting, in SMD's continuum of water at 25 °C, with SMD18's radii for Br and I and at least 2 Å for each metal. Elements past Kr have def2's scalar-relativistic core potentials, and there is no other relativity, no spin–orbit coupling and no counterpoise correction. The second continuum is C-PCM, with 1.2 times the van der Waals radii (1.32 Å for H, and at least 2.4 Å for metals) and no surface tensions. The values in a vacuum are on the same structures. There most ions with two or more negative charges don't bind their last electrons, which only the basis holds in. CCSD(T) is a composite estimate of its basis limit in a vacuum, with ωB97M-V's solvation energy added: Hartree–Fock in quadruple zeta, MP2's correlation extrapolated from triple and quadruple zeta (both by PySCF), and Psi4's DLPNO-CCSD(T) less its local MP2 in triple zeta, with its normal cut-offs, but for a tight one on pairs and looser ones on triples. The bases are jun-cc-pV(n+d)Z for H, B to F and Al to Cl, cc-pwCVnZ for the d block, and aug-cc-pwCVnZ less its highest diffuse shell for the heavier p block, with core potentials from Cu on. The d block's outer cores and the heavier p block's d shells are correlated, and other cores are frozen. On 14 small reactions of ours, the local approximation was 0.014 eV (0.6% of their mean size) from canonical CCSD(T) on average, and at most 0.04 eV (3%), and bound every complex a little too weakly.", "charges_and_bond_orders": "Charges, Wiberg's bond orders (both in intrinsic atomic orbitals) and frontier levels are ωB97M-V's in SMD. Atoms are numbered by their lines in that point's own structure, and angles are in degrees.", "free_energies": "A free energy adds to each method's energy the zero-point and thermal terms of a rigid rotor and harmonic oscillator, with Grimme's free-rotor entropy for soft modes, at 1 mol/L. Each state is the lowest arrangement that was found for it, with no symmetry number or entropy of conformers, so values are for one bond. Changes of conformer and of hydrogen bonds, the moves of protons away from an intermediate's centre or within the reactants' and products' complexes, and a metal's uptake of water are all taken to be fast.", "barriers_and_rates": "The barrier is the largest rise in free energy along the path, from the separate reactants, their complex, or any intermediate that is reached before that rise's top. B3LYP-D4, with estimated thermal terms, judges which minima off the path are so reached. But where such a minimum seemed deep enough to raise the barrier, and its way in lay within about 30 kJ/mol of that top, ωB97M-V at 25 °C settles it for all methods. Every method's barrier is along the path that is lowest by ωB97M-V, which needn't be its own lowest. Rates are Eyring's, with no tunnelling or recrossing. The continuum is that of pure water at 25 °C at every temperature, which is a rough stand-in for a hot or concentrated bath, and its own entropy is counted in the energy. Bringing molecules together costs a gas's entropy here, so a barrier from the separate reactants probably grows too fast with temperature, by roughly 15 kJ/mol in 100 K, and these rates give no reliable activation energy."}, "known_errors": "These calculations missed their check against measurements, in every method. On 31 measured rates of molecules in water, ωB97M-V's barriers are 13 kJ/mol (17%) off on average, which is over a hundredfold in rate. It orders 49 of 53 clearly different pairs of molecules' rates rightly, but its differences are about as far off as the measured ones are large. Against 19 etch rates of Si, Ge and their compounds, each taken as one site's barrier, it's 27 kJ/mol (30%) off, and orders only 16 of 21 clear pairs rightly, so it doesn't predict selectivities. Its 22 activation energies are 30 kJ/mol (51%) too low on average. No molecule tested an oxidation, fluoride's attack on Si, or any bond of Si or Ge but Si–O, and nothing tested HfO₂, ZrO₂, a low-k film or any III–V compound but AlN. For bonds of Ge, ωB97M-V rightly makes SiGe slower than Si in TMAH, but with a barrier 40 kJ/mol (46%) too high. That of Ge in H₂O₂ is 57 (83%) too high, which wrongly makes it slower than Si there, though it really etches far faster. In our own tests, three new searches in place of the one, with an earlier and less thorough way of following them up, moved 102 barriers by 4 kJ/mol (6%) on average, 13 of them by over 10, and by at most 26. Converging and vibrating the structures again in a triple-zeta basis on every atom moved 21 smaller cases' barriers by 1.2 kJ/mol (1.4%) on average, and by at most 4. The forces leave out the grid's response. Adding it, on a finer grid, moved 34 structures' free energies by 0.3 kJ/mol on average (0.4% of a typical barrier), and by at most 3.", "separate_reactants": {"about": "The zero of every level is the cluster alone at 1 mol/L, and the etchant together with its waters at 1 mol/L, each in the continuum.", "cluster": {"centre": "Ge2", "centre's_charge": 1.35, "centre's_neighbours": [{"atoms": "Ge2–Si5", "group": "SiH₃, which leaves", "length_ang": 2.4, "bond_order": 0.9, "charge": 0.41}, {"atoms": "Ge2–O1", "group": "OH", "length_ang": 1.802, "bond_order": 0.75, "charge": -0.89, "hydrogen_bonds_accepted": 0, "angle_from_the_leaving_atom": 115}, {"atoms": "Ge2–O3", "group": "OH", "length_ang": 1.795, "bond_order": 0.76, "charge": -0.88, "hydrogen_bonds_accepted": 0, "angle_from_the_leaving_atom": 117}, {"atoms": "Ge2–O4", "group": "OH", "length_ang": 1.808, "bond_order": 0.73, "charge": -0.89, "hydrogen_bonds_accepted": 0, "angle_from_the_leaving_atom": 114}], "highest_filled_eV": -10.209, "lowest_empty_eV": 0.716}, "etchant_with_its_waters": {"molecules": "HF + 3 H₂O", "highest_filled_eV": -11.694}}, "mechanism": "associative: the centre takes a new group, and the bond breaks afterwards", "lowest_path_found": [{"point": "the reactants' complex", "molecules": "GeSiH₆O₃ + HF + 3 H₂O", "free_energy_at_25_C_kJ_per_mol": {"ωB97M-V": 17.7, "PBE0-D3(BJ)": 11.8, "r²SCAN-D4": 10.9, "LC-ωPBE-D3(BJ)": 17.2, "ωB97M-V in C-PCM": 14.5}, "energy_without_thermal_terms_by_ωB97M-V_kJ_per_mol": -34.5, "centre": "Ge2", "centre's_charge": 1.34, "centre's_neighbours": [{"atoms": "Ge2–Si5", "group": "SiH₃, which leaves", "length_ang": 2.4, "bond_order": 0.9, "charge": 0.42}, {"atoms": "Ge2–O1", "group": "OH", "length_ang": 1.821, "bond_order": 0.7, "charge": -0.84, "hydrogen_bonds_accepted": 1, "angle_from_the_leaving_atom": 114}, {"atoms": "Ge2–O3", "group": "OH", "length_ang": 1.799, "bond_order": 0.76, "charge": -0.88, "hydrogen_bonds_accepted": 0, "angle_from_the_leaving_atom": 117}, {"atoms": "Ge2–O4", "group": "OH", "length_ang": 1.789, "bond_order": 0.78, "charge": -0.85, "hydrogen_bonds_accepted": 1, "angle_from_the_leaving_atom": 116}], "imaginary_modes_counted_as_real_per_cm": ["19i"]}, {"point": "saddle 1", "what": "Between the two ends of its descents, Ge2–F6 forms, H16 moves from F6 to O8 and H20 moves from O8 to O7.", "unstable_mode_per_cm": "633i", "that_mode_mostly_changes": ["O8–H20", "O7–H20"], "free_energy_at_25_C_kJ_per_mol": {"ωB97M-V": 43.3, "PBE0-D3(BJ)": 41.3, "r²SCAN-D4": 29.9, "LC-ωPBE-D3(BJ)": 44.4, "ωB97M-V in C-PCM": 44.4}, "energy_without_thermal_terms_by_ωB97M-V_kJ_per_mol": -13.3, "note": "By ωB97M-V, with the thermal terms, it lies under a neighbouring minimum, and so is no barrier from that side.", "centre": "Ge2", "centre's_charge": 1.32, "centre's_neighbours": [{"atoms": "Ge2–Si5", "group": "SiH₃, which leaves", "length_ang": 2.384, "bond_order": 0.91, "charge": 0.44}, {"atoms": "Ge2–O1", "group": "OH", "length_ang": 1.829, "bond_order": 0.69, "charge": -0.84, "hydrogen_bonds_accepted": 1, "angle_from_the_leaving_atom": 116}, {"atoms": "Ge2–O3", "group": "OH", "length_ang": 1.818, "bond_order": 0.71, "charge": -0.9, "hydrogen_bonds_accepted": 0, "angle_from_the_leaving_atom": 115}, {"atoms": "Ge2–O4", "group": "OH", "length_ang": 1.813, "bond_order": 0.72, "charge": -0.84, "hydrogen_bonds_accepted": 1, "angle_from_the_leaving_atom": 118}, {"atoms": "Ge2–F6", "group": "F", "length_ang": 2.483, "bond_order": 0.14, "charge": -0.7, "hydrogen_bonds_accepted": 1, "angle_from_the_leaving_atom": 75}], "other_changing_bonds": [{"atoms": "F6–H16", "length_ang": 1.391, "bond_order": 0.23}, {"atoms": "O7–H20", "length_ang": 1.19, "bond_order": 0.44}, {"atoms": "O8–H16", "length_ang": 1.051, "bond_order": 0.61}, {"atoms": "O8–H20", "length_ang": 1.233, "bond_order": 0.4}]}, {"point": "intermediate 1", "what": "an adduct", "molecules": "GeSiH₆O₃F⁻ + H₃O⁺ + 2 H₂O", "free_energy_at_25_C_kJ_per_mol": {"ωB97M-V": 43.8, "PBE0-D3(BJ)": 42.7, "r²SCAN-D4": 31.7, "LC-ωPBE-D3(BJ)": 47.3, "ωB97M-V in C-PCM": 40.4}, "energy_without_thermal_terms_by_ωB97M-V_kJ_per_mol": -24.4, "centre": "Ge2", "centre's_charge": 1.34, "centre's_neighbours": [{"atoms": "Ge2–Si5", "group": "SiH₃, which leaves", "length_ang": 2.392, "bond_order": 0.91, "charge": 0.41}, {"atoms": "Ge2–O1", "group": "OH", "length_ang": 1.845, "bond_order": 0.66, "charge": -0.82, "hydrogen_bonds_accepted": 1, "angle_from_the_leaving_atom": 123}, {"atoms": "Ge2–O3", "group": "OH", "length_ang": 1.903, "bond_order": 0.57, "charge": -0.88, "hydrogen_bonds_accepted": 1, "angle_from_the_leaving_atom": 101}, {"atoms": "Ge2–O4", "group": "OH", "length_ang": 1.836, "bond_order": 0.68, "charge": -0.84, "hydrogen_bonds_accepted": 1, "angle_from_the_leaving_atom": 123}, {"atoms": "Ge2–F6", "group": "F", "length_ang": 1.969, "bond_order": 0.39, "charge": -0.7, "hydrogen_bonds_accepted": 0, "angle_from_the_leaving_atom": 87}]}, {"point": "saddle 2", "what": "Between the two ends of its descents, Ge2–Si5 breaks.", "unstable_mode_per_cm": "79i", "that_mode_mostly_changes": ["Ge2–Si5"], "free_energy_at_25_C_kJ_per_mol": {"ωB97M-V": 167.7, "PBE0-D3(BJ)": 161.8, "r²SCAN-D4": 158.6, "LC-ωPBE-D3(BJ)": 179.9, "ωB97M-V in C-PCM": 173.2}, "energy_without_thermal_terms_by_ωB97M-V_kJ_per_mol": 117.9, "note": "By ωB97M-V, with the thermal terms, it lies under a neighbouring minimum, and so is no barrier from that side.", "centre": "Ge2", "centre's_charge": 1.83, "centre's_neighbours": [{"atoms": "Ge2–Si5", "group": "SiH₃, which leaves", "length_ang": 3.581, "bond_order": 0.08, "charge": -0.24}, {"atoms": "Ge2–O1", "group": "OH", "length_ang": 1.781, "bond_order": 0.73, "charge": -0.82, "hydrogen_bonds_accepted": 1, "angle_from_the_leaving_atom": 85}, {"atoms": "Ge2–O3", "group": "OH", "length_ang": 1.765, "bond_order": 0.79, "charge": -0.84, "hydrogen_bonds_accepted": 1, "angle_from_the_leaving_atom": 65}, {"atoms": "Ge2–O4", "group": "OH", "length_ang": 1.766, "bond_order": 0.8, "charge": -0.85, "hydrogen_bonds_accepted": 0, "angle_from_the_leaving_atom": 81}, {"atoms": "Ge2–F6", "group": "F", "length_ang": 1.76, "bond_order": 0.63, "charge": -0.57, "hydrogen_bonds_accepted": 0, "angle_from_the_leaving_atom": 167}]}, {"point": "intermediate 2", "what": "an intermediate with the bond broken and a new group on the centre", "molecules": "GeH₃O₃F + SiH₃⁻ + H₃O⁺ + 2 H₂O", "free_energy_at_25_C_kJ_per_mol": {"ωB97M-V": 170.5, "PBE0-D3(BJ)": 163.5, "r²SCAN-D4": 157.1, "LC-ωPBE-D3(BJ)": 182.0, "ωB97M-V in C-PCM": 183.4}, "energy_without_thermal_terms_by_ωB97M-V_kJ_per_mol": 119.4, "centre": "Ge2", "centre's_charge": 1.84, "centre's_neighbours": [{"atoms": "Ge2–Si5", "group": "SiH₃, which leaves", "length_ang": 3.876, "bond_order": 0, "charge": -0.21}, {"atoms": "Ge2–O1", "group": "OH", "length_ang": 1.774, "bond_order": 0.77, "charge": -0.82, "hydrogen_bonds_accepted": 1, "angle_from_the_leaving_atom": 150}, {"atoms": "Ge2–O3", "group": "OH", "length_ang": 1.776, "bond_order": 0.77, "charge": -0.83, "hydrogen_bonds_accepted": 1, "angle_from_the_leaving_atom": 68}, {"atoms": "Ge2–O4", "group": "OH", "length_ang": 1.75, "bond_order": 0.84, "charge": -0.86, "hydrogen_bonds_accepted": 1, "angle_from_the_leaving_atom": 54}, {"atoms": "Ge2–F6", "group": "F", "length_ang": 1.762, "bond_order": 0.63, "charge": -0.57, "hydrogen_bonds_accepted": 0, "angle_from_the_leaving_atom": 102}]}, {"point": "saddle 3", "what": "Between the two ends of its descents, H16 moves from O8 to Si5 and H20 moves from O7 to O8.", "unstable_mode_per_cm": "1044i", "that_mode_mostly_changes": ["O8–H20", "O7–H20", "Si5–H16", "O8–H16"], "free_energy_at_25_C_kJ_per_mol": {"ωB97M-V": 168.2, "PBE0-D3(BJ)": 157.8, "r²SCAN-D4": 150.2, "LC-ωPBE-D3(BJ)": 175.0, "ωB97M-V in C-PCM": 178.1}, "energy_without_thermal_terms_by_ωB97M-V_kJ_per_mol": 127.2, "note": "By ωB97M-V, with the thermal terms, it lies under a neighbouring minimum, and so is no barrier from that side.", "centre": "Ge2", "centre's_charge": 1.86, "centre's_neighbours": [{"atoms": "Ge2–Si5", "group": "SiH₃, which leaves", "length_ang": 4.492, "bond_order": 0, "charge": -0.09}, {"atoms": "Ge2–O1", "group": "OH", "length_ang": 1.778, "bond_order": 0.75, "charge": -0.83, "hydrogen_bonds_accepted": 1, "angle_from_the_leaving_atom": 107}, {"atoms": "Ge2–O3", "group": "OH", "length_ang": 1.755, "bond_order": 0.83, "charge": -0.87, "hydrogen_bonds_accepted": 0, "angle_from_the_leaving_atom": 72}, {"atoms": "Ge2–O4", "group": "OH", "length_ang": 1.757, "bond_order": 0.81, "charge": -0.85, "hydrogen_bonds_accepted": 0, "angle_from_the_leaving_atom": 51}, {"atoms": "Ge2–F6", "group": "F", "length_ang": 1.755, "bond_order": 0.64, "charge": -0.57, "hydrogen_bonds_accepted": 0, "angle_from_the_leaving_atom": 144}], "other_changing_bonds": [{"atoms": "Si5–H16", "length_ang": 1.959, "bond_order": 0.43}, {"atoms": "O7–H20", "length_ang": 1.17, "bond_order": 0.46}, {"atoms": "O8–H16", "length_ang": 1.14, "bond_order": 0.49}, {"atoms": "O8–H20", "length_ang": 1.257, "bond_order": 0.38}]}, {"point": "the products' complex", "molecules": "GeH₅O₄F + SiH₄ + 2 H₂O", "free_energy_at_25_C_kJ_per_mol": {"ωB97M-V": -10.1, "PBE0-D3(BJ)": 11.4, "r²SCAN-D4": -8.7, "LC-ωPBE-D3(BJ)": -0.4, "ωB97M-V in C-PCM": -11.3}, "energy_without_thermal_terms_by_ωB97M-V_kJ_per_mol": -65.3, "centre": "Ge2", "centre's_charge": 1.78, "centre's_neighbours": [{"atoms": "Ge2–Si5", "group": "SiH₄, which leaves", "length_ang": 4.313, "bond_order": 0, "charge": 0.58}, {"atoms": "Ge2–O1", "group": "OH₂", "length_ang": 2.011, "bond_order": 0.39, "charge": -0.7, "hydrogen_bonds_accepted": 0}, {"atoms": "Ge2–O3", "group": "OH", "length_ang": 1.787, "bond_order": 0.76, "charge": -0.88, "hydrogen_bonds_accepted": 0}, {"atoms": "Ge2–O4", "group": "OH", "length_ang": 1.786, "bond_order": 0.75, "charge": -0.87, "hydrogen_bonds_accepted": 0}, {"atoms": "Ge2–F6", "group": "F", "length_ang": 1.841, "bond_order": 0.51, "charge": -0.62, "hydrogen_bonds_accepted": 0}, {"atoms": "Ge2–O8", "group": "OH", "length_ang": 1.802, "bond_order": 0.71, "charge": -0.84, "hydrogen_bonds_accepted": 1}]}], "barrier": {"at_25_C_kJ_per_mol": {"ωB97M-V": 170.5, "PBE0-D3(BJ)": 163.5, "r²SCAN-D4": 158.6, "LC-ωPBE-D3(BJ)": 182.0, "ωB97M-V in C-PCM": 183.4}, "range_over_the_methods_kJ_per_mol": 24.8, "that_range_as_percent_of_ωB97M-V's_barrier": 15, "by_ωB97M-V_it_runs": "from the separate reactants to intermediate 2", "its_parts_by_ωB97M-V_kJ_per_mol": {"energy_in_a_vacuum": 136.9, "the_continuum": -17.5, "zero_point_energy": 2.3, "thermal_enthalpy": -0.4, "minus_T_times_entropy": 49.2}, "the_same_rise_by_the_structures'_B3LYP-D4_kJ_per_mol": 182.9}, "rates": [{"celsius": 25, "barrier_by_ωB97M-V_kJ_per_mol": 170.5, "log10_of_the_rate_per_second_with_1_mol_per_L_of_etchant": {"ωB97M-V": -17.1, "PBE0-D3(BJ)": -15.8, "r²SCAN-D4": -15.0, "LC-ωPBE-D3(BJ)": -19.1, "ωB97M-V in C-PCM": -19.3}, "log10_of_the_dilute_rate_constant_from_the_separate_reactants_by_ωB97M-V_L_per_mol_s": -17.1}, {"celsius": 80, "barrier_by_ωB97M-V_kJ_per_mol": 180.1, "log10_of_the_rate_per_second_with_1_mol_per_L_of_etchant": {"ωB97M-V": -13.8, "PBE0-D3(BJ)": -12.7, "r²SCAN-D4": -12.0, "LC-ωPBE-D3(BJ)": -15.5, "ωB97M-V in C-PCM": -15.7}}], "another_path": {"mechanism": "associative: the centre takes a new group, and the bond breaks afterwards", "points": ["the reactants' complex", "saddle 1", "intermediate 1", {"point": "saddle 4", "what": "Between the two ends of its descents, Ge2–Si5 breaks, H10 moves from O1 to Si5 and H17 moves from O7 to O1.", "unstable_mode_per_cm": "88i", "that_mode_mostly_changes": ["Ge2–Si5", "Si5–H10"], "free_energy_at_25_C_kJ_per_mol": {"ωB97M-V": 172.4, "PBE0-D3(BJ)": 165.4, "r²SCAN-D4": 161.4, "LC-ωPBE-D3(BJ)": 184.4, "ωB97M-V in C-PCM": 179.8}, "energy_without_thermal_terms_by_ωB97M-V_kJ_per_mol": 120.0, "centre": "Ge2", "centre's_charge": 1.82, "centre's_neighbours": [{"atoms": "Ge2–Si5", "group": "SiH₃, which leaves", "length_ang": 3.653, "bond_order": 0.08, "charge": -0.24}, {"atoms": "Ge2–O1", "group": "OH", "length_ang": 1.778, "bond_order": 0.76, "charge": -0.83, "hydrogen_bonds_accepted": 1, "angle_from_the_leaving_atom": 63}, {"atoms": "Ge2–O3", "group": "OH", "length_ang": 1.779, "bond_order": 0.75, "charge": -0.83, "hydrogen_bonds_accepted": 1, "angle_from_the_leaving_atom": 88}, {"atoms": "Ge2–O4", "group": "OH", "length_ang": 1.766, "bond_order": 0.81, "charge": -0.85, "hydrogen_bonds_accepted": 0, "angle_from_the_leaving_atom": 85}, {"atoms": "Ge2–F6", "group": "F", "length_ang": 1.756, "bond_order": 0.63, "charge": -0.57, "hydrogen_bonds_accepted": 0, "angle_from_the_leaving_atom": 166}], "other_changing_bonds": [{"atoms": "O1–H10", "length_ang": 1.022, "bond_order": 0.66}, {"atoms": "Si5–H10", "length_ang": 2.263, "bond_order": 0.19}], "other_imaginary_modes_counted_as_real_per_cm": ["16i"]}, "the products' complex"], "barrier_at_25_C_kJ_per_mol": {"ωB97M-V": 172.4, "PBE0-D3(BJ)": 165.4, "r²SCAN-D4": 161.4, "LC-ωPBE-D3(BJ)": 184.4, "ωB97M-V in C-PCM": 179.8}}, "other_minima": [{"point": "intermediate 3", "what": "an adduct", "molecules": "GeSiH₇O₃F + 3 H₂O", "free_energy_at_25_C_kJ_per_mol": {"ωB97M-V": 13.7, "PBE0-D3(BJ)": 19.8, "r²SCAN-D4": 13.6, "LC-ωPBE-D3(BJ)": 21.1, "ωB97M-V in C-PCM": 8.2}, "energy_without_thermal_terms_by_ωB97M-V_kJ_per_mol": -50.3, "centre": "Ge2", "centre's_charge": 1.35, "centre's_neighbours": [{"atoms": "Ge2–Si5", "group": "SiH₃, which leaves", "length_ang": 2.391, "bond_order": 0.91, "charge": 0.44}, {"atoms": "Ge2–O1", "group": "OH", "length_ang": 1.813, "bond_order": 0.72, "charge": -0.84, "hydrogen_bonds_accepted": 1, "angle_from_the_leaving_atom": 122}, {"atoms": "Ge2–O3", "group": "OH₂", "length_ang": 2.291, "bond_order": 0.25, "charge": -0.74, "hydrogen_bonds_accepted": 0, "angle_from_the_leaving_atom": 85}, {"atoms": "Ge2–O4", "group": "OH", "length_ang": 1.809, "bond_order": 0.73, "charge": -0.83, "hydrogen_bonds_accepted": 1, "angle_from_the_leaving_atom": 124}, {"atoms": "Ge2–F6", "group": "F", "length_ang": 1.839, "bond_order": 0.52, "charge": -0.64, "hydrogen_bonds_accepted": 0, "angle_from_the_leaving_atom": 101}]}], "net_reaction": {"about": "That bond's reaction with the neutral reagent, between separate molecules in the continuum with no explicit water, each at 1 mol/L but for water, which is pure. Against eight measured equilibria, ωB97M-V's net reactions are 28 kJ/mol (109%) too favourable for the four in which HF replaces a borate's OH, and 6 (47%) off on average for the rest. Against the NBS tables (Wagman et al., J. Phys. Chem. Ref. Data 11, Suppl. 2, 1982), ωB97M-V in SMD hydrates a lone HF 14 kJ/mol (43%) too weakly, and a water 4 kJ/mol (16%) too strongly, which by itself makes the side with HF too high.", "smiles": "F + [OH][Ge]([OH])([OH])[SiH3] >> [OH][Ge]([OH])([OH])[F] + [SiH4]", "free_energy_at_25_C_kJ_per_mol": {"ωB97M-V": -53.8, "PBE0-D3(BJ)": -39.1, "r²SCAN-D4": -53.0, "LC-ωPBE-D3(BJ)": -48.1, "CCSD(T)": -46.5, "ωB97M-V in C-PCM": -54.9}, "energy_without_thermal_terms_by_ωB97M-V_kJ_per_mol": -44.2}, "other_saddles_or_held_points": {"about": "These are the structures' own B3LYP-D4 energies, with no thermal terms, above the reactants' complex. None is on the paths above.", "list": [{"between": ["the reactants' complex", "intermediate 3"], "is_a_saddle": true, "energy_kJ_per_mol": 36.9, "changing_bonds_ang": ["O–H 1.54", "Ge–F 2.13", "F–H 1.46", "O–H 1.03", "O–H 1.20", "O–H 1.22", "O–H 1.03"]}, {"between": ["intermediate 3", "intermediate 2"], "is_a_saddle": true, "energy_kJ_per_mol": 179.1, "changing_bonds_ang": ["Ge–Si 3.51"]}, {"between": ["the products' complex", "intermediate 3"], "is_a_saddle": true, "energy_kJ_per_mol": 180.0, "changing_bonds_ang": ["Ge–Si 3.46", "Si–H 2.35"]}]}, "starts_in_the_search": 8031, "series": ["Ge–SiH₃, with OH or SiH₃ on the centre, in which what changes is the number of SiH₃ groups on the centre", "Ge–SiH₃, with H or OH on the centre, in which what changes is the number of OH groups on the centre", "Ge–SiH₃, with OH or F on the centre, in which what changes is the number of F groups on the centre", "M(OH)₃–M′H₃, in which what changes is the elements M and M′", "Ge(OH)₃–SiH₃ with each etchant"], "structures_ang": {"the separate cluster": ["O -1.385 -1.308 1.090", "Ge -0.523 0.125 0.419", "O -1.978 1.059 -0.066", "O 0.119 1.086 1.810", "Si 1.091 -0.348 -1.293", "H -0.780 -2.038 1.298", "H -1.753 1.912 -0.469", "H 1.022 0.824 2.055", "H 0.416 -1.147 -2.342", "H 2.199 -1.111 -0.672", "H 1.572 0.945 -1.831"], "the reactants' complex": ["O -0.329 -1.577 0.715", "Ge -0.597 0.094 1.389", "O -2.304 0.144 1.954", "O -0.781 1.110 -0.072", "Si 1.091 0.789 2.946", "F 1.781 -0.790 -2.682", "O 1.615 1.522 -1.258", "O -2.180 -0.001 -2.154", "O -0.221 -1.845 -1.961", "H 0.148 -2.173 1.315", "H -2.428 -0.305 2.806", "H 0.099 1.290 -0.503", "H 0.695 2.116 3.470", "H 1.164 -0.218 4.030", "H 2.368 0.867 2.200", "H 0.884 -1.273 -2.366", "H 2.311 1.517 -0.583", "H 1.763 0.702 -1.781", "H -2.146 0.603 -2.911", "H -1.757 0.491 -1.407", "H -0.969 -1.224 -2.178", "H -0.205 -1.838 -0.967"], "saddle 1": ["O -0.251 -0.170 1.613", "Ge 0.104 -1.330 0.245", "O -1.334 -2.428 0.426", "O -0.462 -0.667 -1.344", "Si 2.221 -2.425 0.320", "F 1.774 0.434 -0.272", "O -1.433 2.034 0.664", "O 0.684 2.614 -0.354", "O -2.741 0.828 -1.288", "H 0.568 0.296 1.854", "H -1.289 -2.956 1.238", "H 0.227 -0.054 -1.653", "H 3.054 -1.777 1.357", "H 2.015 -3.854 0.666", "H 2.843 -2.322 -1.019", "H 1.206 1.702 -0.314", "H -1.138 1.199 1.129", "H -2.016 1.699 -0.085", "H 1.171 3.253 0.191", "H -0.411 2.382 0.162", "H -1.963 0.227 -1.411", "H -2.828 1.313 -2.124"], "intermediate 1": ["O 0.309 -1.145 1.009", "Ge -0.420 -0.865 -0.662", "O 1.008 0.352 -0.984", "O -1.653 0.495 -0.690", "Si -0.132 -2.400 -2.473", "F -1.882 -2.032 -0.051", "O 0.626 1.015 2.332", "O -1.386 2.254 1.354", "O 2.397 1.834 0.692", "H -0.242 -1.797 1.474", "H 0.962 0.718 -1.880", "H -2.537 0.106 -0.590", "H 0.898 -1.920 -3.429", "H -1.426 -2.564 -3.181", "H 0.292 -3.706 -1.908", "H 1.950 1.276 -0.015", "H 1.411 1.413 1.796", "H -0.200 1.557 2.037", "H -1.546 1.642 0.585", "H -2.195 2.220 1.889", "H 3.278 1.451 0.816", "H 0.490 0.097 1.880"], "saddle 2": ["O -0.204 1.161 -1.436", "Ge 1.064 -0.014 -1.865", "O 0.828 -1.524 -0.983", "O 2.678 0.691 -2.003", "Si 1.938 0.127 1.604", "F 0.752 -0.450 -3.542", "O -2.289 0.279 -0.113", "O -1.817 -2.182 -0.537", "O -1.745 0.662 2.358", "H -0.155 2.005 -1.918", "H 1.142 -1.269 -0.049", "H 3.038 0.926 -1.129", "H 0.936 0.824 2.522", "H 2.740 -0.581 2.682", "H 2.861 1.321 1.401", "H -0.861 -2.082 -0.767", "H -1.542 0.707 -0.635", "H -2.182 -0.738 -0.282", "H -2.080 1.506 2.703", "H -2.242 -2.542 -1.331", "H -2.090 0.451 0.882", "H -0.771 0.721 2.437"], "intermediate 2": ["O 0.638 -0.981 -2.245", "Ge 1.005 -1.227 -0.527", "O -0.461 -1.800 0.296", "O 1.691 0.253 0.105", "Si 0.872 -0.018 3.154", "F 2.182 -2.536 -0.443", "O -2.605 -0.174 -0.523", "O 0.392 2.474 -0.913", "O -1.164 0.997 -2.265", "H 0.448 -1.801 -2.732", "H -0.384 -1.720 1.269", "H 1.520 0.276 1.153", "H -0.128 -1.178 3.181", "H 1.757 -0.478 4.298", "H 0.026 1.003 3.892", "H 0.989 3.016 -1.453", "H -1.810 0.589 -1.564", "H -1.935 -0.783 -0.135", "H 0.955 1.760 -0.525", "H -2.887 0.401 0.207", "H -0.536 0.248 -2.475", "H -0.566 1.679 -1.753"], "saddle 3": ["O -0.648 -1.628 -2.080", "Ge -1.227 -2.020 -0.446", "O 0.003 -2.587 0.670", "O -2.177 -0.624 0.041", "Si -0.065 1.416 2.204", "F -2.322 -3.384 -0.598", "O 1.348 0.214 -1.633", "O 1.788 -0.499 0.642", "O 0.189 2.560 -1.299", "H -0.309 -2.402 -2.562", "H 0.743 -1.930 0.738", "H -1.902 -0.239 0.898", "H -0.389 2.712 1.474", "H -1.480 0.852 2.273", "H 0.053 1.948 3.614", "H 1.199 0.228 1.293", "H -0.671 2.629 -1.744", "H 0.657 -0.422 -1.950", "H 2.722 -0.453 0.909", "H 1.615 -0.125 -0.546", "H 0.889 1.108 -1.547", "H -0.016 2.646 -0.349"], "the products' complex": ["O 0.456 -1.330 -2.140", "Ge 0.858 0.419 -1.231", "O 1.506 0.929 -2.817", "O 1.824 -0.582 -0.111", "Si 0.010 2.045 2.673", "F 1.273 2.007 -0.397", "O -1.844 -1.246 0.907", "O -0.908 0.605 -0.923", "O -0.608 -3.105 -0.616", "H -0.102 -1.254 -2.932", "H 1.817 1.848 -2.766", "H 2.165 -0.033 0.613", "H -0.602 2.015 4.027", "H -1.054 2.294 1.671", "H 0.661 0.741 2.408", "H 0.063 -3.573 -0.096", "H -2.812 -1.274 0.876", "H 1.016 3.133 2.622", "H -1.082 1.479 -0.535", "H -1.584 -0.530 0.280", "H -1.096 -2.530 0.031", "H 0.045 -2.058 -1.545"], "saddle 4": ["O 0.012 1.332 -1.021", "Ge 1.050 0.157 -1.861", "O 0.838 -1.546 -1.391", "O 2.721 0.636 -2.169", "Si 1.807 0.871 1.641", "F 0.359 0.101 -3.474", "O -2.251 0.270 -0.169", "O -1.846 -2.111 -0.971", "O -1.840 0.212 2.363", "H 0.489 1.406 -0.120", "H 1.350 -1.792 -0.601", "H 3.142 1.013 -1.376", "H 0.856 0.537 2.790", "H 2.779 -0.276 1.852", "H 2.589 1.973 2.331", "H -0.884 -2.043 -1.177", "H -1.443 0.745 -0.543", "H -2.161 -0.708 -0.500", "H -2.285 0.926 2.850", "H -2.280 -2.326 -1.812", "H -2.121 0.261 0.851", "H -0.884 0.362 2.508"], "intermediate 3": ["O 0.703 -1.233 -0.889", "Ge 1.094 -0.317 0.626", "O -1.051 -0.945 1.128", "O 0.464 1.377 0.558", "Si 1.672 -1.444 2.653", "F 2.757 0.213 0.043", "O -2.844 -0.290 -0.731", "O 0.110 2.599 -1.897", "O -0.967 0.135 -2.639", "H 1.518 -1.382 -1.395", "H -1.389 -0.591 1.966", "H -0.423 1.444 0.946", "H 3.058 -1.076 3.020", "H 0.715 -1.026 3.703", "H 1.561 -2.897 2.389", "H 0.970 2.792 -2.302", "H -2.249 -0.058 -1.493", "H -3.303 0.534 -0.504", "H 0.324 2.211 -1.016", "H -1.740 -0.695 0.440", "H -0.349 -0.402 -2.091", "H -0.629 1.052 -2.516"]}, "run_times": ["search by a learned potential (OrbMol-v2) plus a model of solvation, 4 runs (11 to 22 atoms): 84 to 1,237 s each on 16 vCPUs (AMD EPYC).", "convergence of saddles, with the descents to their ends, by B3LYP-D4 in C-PCM water, in PySCF, 7 runs (22 atoms): 473 to 798 s each on 8 vCPUs (AMD EPYC, Intel Xeon).", "relaxation of the lowest candidates by B3LYP-D4 in C-PCM water, in PySCF, 6 runs (22 atoms): 255 to 518 s each on 8 vCPUs (AMD EPYC, Intel Xeon).", "vibrations by B3LYP-D4 in C-PCM water, in PySCF, 10 runs (22 atoms): 336 to 583 s each on 16 vCPUs (AMD EPYC, Intel Xeon).", "def2-TZVPD single points in PySCF, in four functionals in SMD water, and in ωB97M-V also in C-PCM and a vacuum, 18 runs (2 to 22 atoms): 11 to 728 s each on 4 vCPUs (AMD EPYC, Intel Xeon).", "relaxation of the lowest candidates by B3LYP-D4 in C-PCM water, in PySCF, 9 runs (2 to 11 atoms): 12 to 117 s each on 4 vCPUs (AMD EPYC, Intel Xeon).", "vibrations by B3LYP-D4 in C-PCM water, in PySCF, 6 runs (2 to 11 atoms): 7 to 236 s each on 4 vCPUs (AMD EPYC, Intel Xeon).", "search by a learned potential (OrbMol-v2) plus a model of solvation, 3 runs (2 to 8 atoms): 11 to 182 s each on 4 vCPUs (AMD EPYC)."]}